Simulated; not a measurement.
{"formula": "Mg2TeS", "space_group": "R3m", "property": "Raman spectrum", "method": {"name": "harmonic modes at Γ, from force constants by displacements in r²SCAN+rVV10, and Born charges and Raman tensors by perturbation theory in r²SCAN, with Placzek's formula for a powder's areas at 532 nm and 300 K, off resonance", "program": "The DFT code, with our own scripts for the modes, their symmetries and their areas", "known_error": "In our tests on 40 insulators, half of 110 measured Raman lines were met within 1.4%, and nine in ten within 7%; the line of largest area was the one that is measured strongest in 8 of 10 crystals (whose spectra we took from memory), and no efficiency was set against a measured one."}, "notes": ["Strongest means of largest area. Widths aren't calculated, and a narrow line may stand taller.", "Only a few kinds of bond are examined in naming a mode's motion, so it may also stretch others.", "Stability away from Γ wasn't calculated.", "The values leave out spin–orbit coupling.", "The remaining notes are on the crystal's structure and ground state.", "The gap in r²SCAN+rVV10 is typically 20 to 30% too narrow, by our tests.", "With spin–orbit coupling a gap in r²SCAN+rVV10 is usually too narrow, so it needn't be nearer the real one than the gap without."], "caution": "Some of these results are doubtful; see the notes after them.", "values": {"lines_allowed_by_symmetry": 6, "strongest_line_cm-1": 266, "strongest_line_percent_of_area": 36, "strongest_line_efficiency_1e-9_per_cm_per_sr": 95, "total_efficiency_1e-9_per_cm_per_sr": 260, "lines": [{"frequency_cm-1": 63, "symmetry": "E", "area_percent_of_strongest": 18, "kinetic_energy_and_motion": "S 39%, Mg 37%, Te 24%"}, {"frequency_cm-1": 194, "symmetry": "A1", "area_percent_of_strongest": 93, "kinetic_energy_and_motion": "S 40%, Te 37%, Mg 23%"}, {"frequency_cm-1": 266, "symmetry": "A1", "area_percent_of_strongest": 100, "kinetic_energy_and_motion": "Mg 83%, S 15%"}, {"frequency_cm-1": 267, "symmetry": "E", "area_percent_of_strongest": 39, "kinetic_energy_and_motion": "Mg 82%"}, {"frequency_cm-1": 277, "symmetry": "E", "area_percent_of_strongest": 20, "kinetic_energy_and_motion": "Mg 57%, S 41%; stretches Mg–S"}, {"frequency_cm-1": 351, "symmetry": "A1", "area_percent_of_strongest": 6, "kinetic_energy_and_motion": "Mg 71%, S 29%; stretches Mg–S"}], "optical_modes_by_where_symmetry_allows_them": {"Raman and infrared": "3A1 + 3E"}, "mean_electronic_permittivity": 4.5}, "structure": {"cell": {"a": 4.26, "c": 21.056}, "sites": [["Mg", "3a", 0, 0, 0], ["Mg", "3a", 0, 0, 0.4805], ["Te", "3a", 0, 0, 0.6124], ["S", "3a", 0, 0, 0.1159]], "relaxed_in": "r²SCAN+rVV10", "starting_structure": "a calculated one from the Materials Project"}, "ground_state": {"method": "r²SCAN+rVV10", "program": "dft", "energy_above_hull_meV_per_atom": 97, "magnetic_order": "none"}, "notes_on_the_results": {"notes": ["The line at 194 cm⁻¹ is 93% as strong as the strongest, so a small error could make them change places.", "A spectrum might not resolve the strongest and the line at 266.8 cm⁻¹. As one line, they would have an efficiency of 132 × 10⁻⁹ per cm and steradian, but only vibrations that symmetry makes equal count as one line here.", "In the vibration at 266 cm⁻¹, with the largest move of an atom taken as 0.1 Å, the first-order changes of length include −0.02 to +0.04 Å for Mg–S (2.44 to 2.55 Å long, and changing most at 2.55) and −0.11 to 0.00 Å for Mg–Te (2.71 to 2.78 Å long, and changing most at 2.78).", "For the three strongest lines, the sites with at least 15% of the kinetic energy are: Mg2 (81%) and S (15%) in the A1 line at 266 cm⁻¹; S (40%), Te (37%) and Mg1 (17%) in the A1 line at 194 cm⁻¹; Mg1 (75%) in the E line at 267 cm⁻¹. An element's sites are numbered in the structure's order.", "With a least direct gap of only 2.05 eV in r²SCAN+rVV10, the Raman strengths are rough, and in our test a gap of 1.2 eV gave ZnO the wrong strongest line. They grow fast as a gap narrows, so any error in the gap shows in them, and a laser of 2.33 eV that is near the real gap, or above it, gives other strengths, by resonance.", "Polar modes are given at their transverse frequencies, with only the Raman area that is scattered within about 15 cm⁻¹ of those. Their longitudinal and oblique waves scatter at other frequencies, up to 394 cm⁻¹, and are left out of the lines, the total and the shares.", "The remaining notes are on the crystal's structure and ground state.", "Another structure of this formula, one from Alexandria in space group I-42d, lies 42 meV per atom below the crystal."]}, "run_times": {"this_property": ["r²SCAN+rVV10 finite-difference Γ-point phonons with their ground state (4 atoms, 196 k-points): 13 s on 16 vCPUs (AMD EPYC).", "r²SCAN DFPT permittivity and Born charges with their ground state (4 atoms, 196 k-points, further k-points of its own for the field's response): 44 s on 4 vCPUs (AMD EPYC).", "r²SCAN DFPT Raman tensors and χ⁽²⁾ with their ground state (4 atoms, 6×6×6 k-mesh, 9×9×9 k-mesh for the density and further k-points of its own for the field's response): 68 s on 16 vCPUs (AMD EPYC).", "Together these used 25 vCPU-minutes."]}}